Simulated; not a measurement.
{"formula": "Mg2V2O7", "space_group": "C2/c", "property": "dielectric response", "method": {"name": "r²SCAN perturbation theory, at 0 K", "program": "dft", "known_error": "In our tests against measurements, in r²SCAN, electronic permittivities under 5, in transition metals' compounds, were typically 10% off (4 crystals), and static ones under 20 were 4% off (85, mostly measured at room temperature)."}, "notes": ["The indices and the reflectance, at normal incidence, hold well below the gap and above the vibrations, and the polarisability is by Clausius and Mossotti's relation. A single permittivity is a mean over directions, and the single index and the reflectance follow from the mean electronic permittivity. The principal indices are listed lowest first, and the birefringence is their spread.", "Tensors have x along a and y in the plane of a and b, and a Born tensor is that of the atom at its site's listed position, with a row for each direction of the field. An element's sites are numbered in the structure's order.", "The listed frequencies are harmonic, at Γ and transverse, with each degenerate set given once. Stability away from Γ wasn't calculated.", "The remaining notes are on the crystal's structure and ground state.", "In our tests on thirteen oxides of pentavalent V, the gap in r²SCAN was from 13% narrower than the measured one to 30% wider, and more often wider."], "values": {"static_permittivity": 7.08, "electronic_permittivity": 3.36, "ionic_permittivity": 3.72, "refractive_index": 1.83, "principal_refractive_indices": [1.797, 1.818, 1.881], "birefringence": 0.084, "reflectance_below_the_gap": 0.086, "electronic_polarisability_Å3_per_formula_unit": 15.4, "static_permittivity_tensor": [[7.37, 0, 0.22], [0, 6.42, 0], [0.22, 0, 7.45]], "electronic_permittivity_tensor": [[3.54, 0, 0.01], [0, 3.23, 0], [0.01, 0, 3.3]], "born_charges_e": [{"site": "Mg", "mean": 2.47, "tensor": [[2.08, -0.09, -0.16], [-0.31, 2.55, -0.08], [-0.18, -0.06, 2.8]]}, {"site": "V", "mean": 3.89, "tensor": [[4.61, -0.16, 0.19], [0.41, 3.54, 0], [0.1, 0.07, 3.53]]}, {"site": "O1", "mean": -2.16, "tensor": [[-5.12, 0, -1.16], [0, -0.62, 0], [-1.06, 0, -0.75]]}, {"site": "O2", "mean": -1.89, "tensor": [[-1.62, -0.87, -0.83], [-0.8, -2.21, -1.07], [-0.51, -1.11, -1.85]]}, {"site": "O3", "mean": -1.85, "tensor": [[-1.67, 0.06, 1.32], [0, -1.13, -0.19], [0.88, -0.25, -2.75]]}, {"site": "O4", "mean": -1.54, "tensor": [[-0.84, 0.02, 0.06], [-0.27, -2.44, 0.93], [0.23, 0.95, -1.35]]}], "infrared_active_frequencies_cm-1": [72, 127, 130, 154, 189, 195, 219, 277, 279, 283, 298, 312, 334, 354, 373, 383, 397, 422, 439, 455, 481, 482, 558, 717, 786, 814, 850, 873, 957, 965], "permittivity_that_each_adds": [0.01, 0.01, 0.0, 0.0, 0.1, 0.17, 0.17, 0.13, 0.0, 0.0, 0.19, 0.06, 0.07, 0.39, 0.12, 0.34, 0.17, 0.05, 0.0, 0.15, 0.12, 0.02, 0.0, 0.72, 0.08, 0.32, 0.17, 0.03, 0.07, 0.03], "other_optical_frequencies_cm-1": [75, 91, 107, 111, 145, 186, 191, 221, 228, 252, 262, 271, 296, 308, 311, 365, 372, 375, 388, 389, 405, 424, 433, 457, 476, 535, 765, 861, 891, 902, 942, 945, 996], "highest_polar_longitudinal_frequency_cm-1": 1024}, "measured": ["Measured on Mg2V2O7 (P-1): static permittivity 10.5 (polycrystal, microwave dielectric measurement)."], "structure": {"cell": {"a": 7.51, "b": 8.291, "c": 10.124, "beta": 111.64}, "sites": [["Mg", "8f", 0.1764, 0.0742, 0.4792], ["V", "8f", 0.2413, 0.2609, 0.7926], ["O", "4e", 0, 0.6781, 0.25], ["O", "8f", 0.1112, 0.094, 0.1042], ["O", "8f", 0.2203, 0.2638, 0.3628], ["O", "8f", 0.2221, 0.4105, 0.1177]], "relaxed_in": "r²SCAN", "starting_structure": "a guess, made by putting other elements into another crystal's structure, and relaxing or resizing it with learned potentials"}, "ground_state": {"method": "r²SCAN", "program": "dft", "energy_above_hull_meV_per_atom": 9, "magnetic_order": "none"}, "notes_on_the_results": {"notes": ["Of the 3.72 that the ions add to the mean permittivity, 0.72 comes from the vibration at 717 cm⁻¹ (kinetic energy 76% O and 24% V), 0.39 from that at 354 cm⁻¹ (59% O, 29% Mg and 12% V) and 0.34 from that at 383 cm⁻¹ (45% O, 41% Mg and 14% V). The lowest vibration that adds 0.1 or more is at 195 cm⁻¹ (47% O, 27% V and 25% Mg), and adds 0.17. The polar vibrations' mean frequency, weighted by what each adds and taken over inverse squares, is 367 cm⁻¹. That leaves out those under 189 cm⁻¹, which together add only 0.03.", "The lowest optical vibration's kinetic energy is 82% O and 13% V, and the highest one's 75% O and 25% V.", "The structure's symmetry forbids piezoelectricity.", "The remaining notes are on the crystal's structure and ground state.", "The crystal lies 9 meV per atom above another structure of this formula, a measured one (COD 9009746) in space group P2_1/c."]}, "run_times": {"this_property": ["r²SCAN DFPT Γ-point phonons, permittivity and Born charges with their ground state (22 atoms, 30 k-points, further k-points of its own for the field's response): 40 s on 16 vCPUs (AMD EPYC)."]}}